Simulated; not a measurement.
{"formula": "La2Co3ZnGe4", "space_group": "P-4m2", "property": "orbital make-up of the electronic states", "method": {"name": "r²SCAN, with Löwdin's projections of the states", "program": "our DFT code", "known_error": "In our tests on 61 crystals, our DFT code and VASP agreed within 0.05 eV on a centre and 1 point on a share nine times in ten, but another choice of orbitals often changes a share by 10 to 60% of itself, and typically moves a centre by 0.1 eV, or by 0.3 for an early metal's d and 0.7 for a metal's p."}, "notes": ["Our DFT code projects the states on free atoms' orbitals, made orthogonal by Löwdin's method, and our own script averages over energy, so counts and shares are approximate.", "A shell's centre is the mean energy of the middle 80% of its filled states, over all its element's atoms, and its marks are the means around their 10% and 90% points. Its count includes its share of the bonds, so a formally empty shell has one too.", "In our tests against measurement (in arXiv:1505.05245 and arXiv:2007.11150), r²SCAN put the d states of Zn and Cd 1.6 to 3.2 eV too high.", "Energies are from the Fermi level, and states are counted down to −12 eV, or −17 for La 5d, Zn 3d, Ge 4s and Ge 4p. A shell may have gaps between its marks, so its centre is a mean and needn't be a level. Weight in a distant band can pull a mark far out, and the centre too.", "Densities of states are of both spins, and are converged to about 5%, except beside narrow peaks and in dips. Those at the Fermi level are averaged over about 0.1 eV, so beside a steep edge they take in its tail.", "The rest of the states lies in shells that aren't named, such as most elements' outer s, or in no orbital, as between the atoms. Most metals' empty p shells aren't projected on, so their neighbours' counts and shares take in part of that weight.", "The d shell of La is wide enough to take in part of the neighbours' states, so its weight in the filled states and at the Fermi level can be too high.", "The f shell of La is empty in the free atom, so its count is mixed in from other states, and its weight in the filled states and at the Fermi level depends much on the projection.", "The remaining notes are on the crystal's structure and ground state.", "r²SCAN puts the magnetic metals Cr, Fe and Co too low in energy beside many of their compounds, so one that has been made can seem unstable, most of all where that element is among its competing phases.", "r²SCAN can give a metal moments that are too large, or that the real one lacks, and can choose the wrong order."], "structure": {"cell": {"a": 4.214, "c": 9.966}, "sites": [["La", "2g", 0, 0.5, 0.258], ["Co", "1a", 0, 0, 0], ["Co", "2g", 0, 0.5, 0.6147], ["Zn", "1b", 0.5, 0.5, 0], ["Ge", "1c", 0.5, 0.5, 0.5], ["Ge", "1d", 0, 0, 0.5], ["Ge", "2g", 0, 0.5, 0.8532]], "relaxed_in": "r²SCAN", "starting_structure": "a calculated one from the Alexandria database"}, "values": {"filled_shells": {"La 5d": {"electrons_per_atom": 2.3, "centre_eV": -2.75, "lower_mark_eV": -8.5, "upper_mark_eV": -0.4}, "La 4f": {"electrons_per_atom": 0.2, "centre_eV": -1.61, "lower_mark_eV": -5.2, "upper_mark_eV": -0.2}, "Co 3d": {"electrons_per_atom": 7.9, "centre_eV": -1.66, "lower_mark_eV": -3.4, "upper_mark_eV": -0.5}, "Zn 3d": {"electrons_per_atom": 9.9, "centre_eV": -7.59, "lower_mark_eV": -7.9, "upper_mark_eV": -7.3}, "Ge 4s": {"electrons_per_atom": 1.4, "centre_eV": -8.77, "lower_mark_eV": -10.4, "upper_mark_eV": -4.6}, "Ge 4p": {"electrons_per_atom": 3.1, "centre_eV": -3.03, "lower_mark_eV": -6.9, "upper_mark_eV": -0.8}}, "states_at_the_fermi_level_per_eV_per_atom": 0.62, "mean_states_per_eV_per_atom_in_ranges_from_the_fermi_level": {"−1.5 to 0 eV": 1.15, "−0.3 to 0 eV": 0.79, "0 to 0.3 eV": 0.56, "0 to 1.5 eV": 0.44}, "shares_at_the_fermi_level_percent": {"Co 3d": 49, "Ge 4p": 20, "La 5d": 20, "La 4f": 3, "Ge 4s": 2, "the rest": 7}, "states_at_the_fermi_level_per_eV_per_atom_of_its_element": {"La 5d": 0.61, "La 4f": 0.092, "Co 3d": 1.0, "Zn 3d": 0.008, "Ge 4s": 0.026, "Ge 4p": 0.31}}, "ground_state": {"method": "r²SCAN", "program": "our DFT code", "energy_above_hull_meV_per_atom": 49, "magnetic_order": "antiferromagnetic"}, "notes_on_the_results": {"notes": ["Within 1.5 eV of the Fermi level the density of states, per eV and atom and averaged over about 0.1 eV, is highest (1.89) at −1.05 eV. It stays above half of that from −1.28 to −0.48 eV. Within 1.5 eV of the Fermi level it is lowest (0.32) at +0.45 eV."]}, "run_times": {"this_property": ["Our DFT code, r²SCAN single point with density of states (20 atoms, 6×6×6 k-mesh, 12×12×12 k-mesh for the density of states, spin-polarised): 12 min on 16 vCPUs (AMD EPYC)."]}}